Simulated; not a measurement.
{"formula": "InTeI", "space_group": "P2_1/c", "property": "band gap", "method": {"name": "HSE06, without phonons or spin–orbit coupling, but for the values that name the coupling", "program": "dft", "known_error": "In our tests on 150 semiconductors to which it gave 1 to 4 eV, HSE06 missed the measured gap by 0.3 eV on average, and was up to about 1 eV too narrow in ionic ones."}, "notes": ["The change that spin–orbit coupling makes to the gap is from HSE06 made self-consistent with it.", "In our tests on 16 gaps under 4 eV, HSE06 with the coupling was 0.2 eV narrower than measured on average, and it can be 1 eV narrower in an ionic crystal."], "values": {"band_gap_eV": 2.41, "gap_type": "direct", "valence_top_at": "Γ", "conduction_bottom_at": "Γ", "least_direct_gap_eV": 2.41, "band_gap_with_spin_orbit_eV": 2.1, "least_direct_gap_with_spin_orbit_eV": 2.1}, "structure": {"cell": {"a": 8.061, "b": 7.739, "c": 8.412, "beta": 116.94}, "sites": [["In", "4e", 0.0327, 0.1957, 0.3874], ["Te", "4e", 0.1921, 0.6384, 0.9348], ["I", "4e", 0.3362, 0.1101, 0.1004]], "relaxed_in": "r²SCAN+rVV10", "starting_structure": "a measured one from the Crystallography Open Database"}, "ground_state": {"method": "r²SCAN+rVV10", "program": "dft", "energy_above_hull_meV_per_atom": 0, "band_gap_eV": 1.96, "band_gap_with_spin_orbit_eV": 1.69, "magnetic_order": "none"}, "run_times": {"this_property": ["HSE06 single point with band energies (12 atoms, 3×3×3 k-mesh, bands at 7 k-points): 31 s on 16 vCPUs (AMD EPYC).", "HSE06 single point (12 atoms, 8 k-points): 11 s on 16 vCPUs (AMD EPYC).", "HSE06+SOC single point (12 atoms, 8 k-points): 81 s on 16 vCPUs (AMD EPYC).", "Together these used 33 vCPU-minutes."]}}